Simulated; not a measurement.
{"formula": "Sr2SnO2Se2", "space_group": "C2/m", "property": "band gap under pressure", "method": {"name": "r²SCAN, from cells of slightly less and more volume with the shape and atoms relaxed, at 0 K", "program": "dft", "known_error": "In our tests of r²SCAN on nine mostly stiff crystals without moments, the gap's dE/d ln V was on average 1.0 eV from the measured one and its dE/dP 7 meV per GPa, though a soft crystal's error per GPa can be many times that."}, "notes": ["The slopes leave out spin–orbit coupling, which can change them.", "The remaining notes are on the crystal's structure and ground state.", "The gap in r²SCAN is typically 20 to 30% too narrow, by our tests."], "caution": "Some of these results are doubtful; see the notes after them.", "values": {"gap_slope_with_pressure_meV_per_GPa": null, "gap_slope_with_log_volume_eV": null, "least_direct_gap_slope_with_log_volume_eV": -2.12, "hydrostatic_bulk_modulus_GPa": 56.3}, "structure": {"cell": {"a": 12.192, "b": 3.949, "c": 7.311, "beta": 121.05}, "sites": [["Sr", "4i", 0.1924, 0, 0.7427], ["Sn", "2a", 0, 0, 0], ["O", "4i", 0.1818, 0, 0.0746], ["Se", "4i", 0.4458, 0, 0.6969]], "relaxed_in": "r²SCAN", "starting_structure": "a calculated one from the Alexandria database"}, "ground_state": {"method": "r²SCAN", "program": "dft", "energy_above_hull_meV_per_atom": 62, "band_gap_eV": 2.3, "band_gap_with_spin_orbit_eV": 2.29, "magnetic_order": "none"}, "notes_on_the_results": {"notes": ["With 2% less and more volume (steps of 0.02 in ln V), and the shape and atoms relaxed, the pressure changes by +1.20 and −1.06 GPa, which is a bulk modulus of 56.3 GPa. Each 1% of volume changes a by 0.25%, b by 0.30% and c by 0.38%, and the angles too.", "The r²SCAN gap changes by +80 meV when squeezed and by −91 meV when stretched. Those make no single slope, as the bottom of the conduction bands moves to another k-point when squeezed. The squeezed side alone gives a dE/d ln V of −3.98 eV and the stretched side −4.57, and neither counts as a result.", "The least direct gap changes by +45 meV when squeezed and by −40 meV when stretched, so its dE/d ln V is −2.12 eV and its dE/dP is 37.6 meV per GPa."]}, "run_times": {"this_property": ["r²SCAN relaxation in a fixed cell, 7 runs (7 atoms, 288 k-points): from 9 s (2 steps) to 14 s (4 steps) on 16 vCPUs (AMD EPYC), summing to 86 s.", "r²SCAN single point with band energies, 3 runs (7 atoms, bands at 76 k-points): from 11 s (60 k-points) to 14 s (72 k-points) on 4 vCPUs (AMD EPYC), summing to 37 s.", "Together these used 25 vCPU-minutes."]}}